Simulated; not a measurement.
{"formula": "BiIn2AlS6", "space_group": "C2/c", "property": "spin–orbit splittings at the band edges", "method": {"name": "r²SCAN with spin–orbit coupling", "program": "dft", "known_error": "In our tests on 11 semiconductors with no atom heavier than tellurium, r²SCAN's split-off energies were typically 5% under the measured ones (in Carrier and Wei, arXiv:cond-mat/0403409), while its gaps are usually too narrow, and its spin splittings have had only one test against measurement (Sakano et al., arXiv:1205.3005)."}, "notes": ["The bands, and so the gap, were made self-consistent with spin–orbit coupling, with no atom moved.", "The crystal has an inversion, which with time reversal keeps every level twofold, so no band's spins are split.", "Coordinates of k are in the reciprocal axes of the conventional cell.", "The remaining notes are on the crystal's structure and ground state.", "Without spin–orbit coupling, the gap in r²SCAN+rVV10 of a compound of Pb, Bi or Po can be far wider than the real one, as it is in PbTe and Bi₂Te₃.", "With spin–orbit coupling a gap in r²SCAN+rVV10 is usually too narrow, so it needn't be nearer the real one than the gap without."], "structure": {"cell": {"a": 11.967, "b": 13.047, "c": 6.923, "beta": 112.37}, "sites": [["Bi", "4e", 0, 0.0997, 0.25], ["In", "8f", 0.1203, 0.4139, 0.1543], ["Al", "4e", 0, 0.8246, 0.25], ["S", "8f", 0.1269, 0.2312, 0.0651], ["S", "8f", 0.1204, 0.4116, 0.5161], ["S", "8f", 0.1297, 0.0676, 0.6777]], "relaxed_in": "r²SCAN+rVV10", "starting_structure": "a calculated one from the Alexandria database"}, "values": {"r²SCAN_gap_without_the_coupling_eV": 1.68, "r²SCAN_gap_with_the_coupling_eV": 1.44, "valence_top_at": "near k = (1, 0, −0.42)", "conduction_bottom_at": "Γ", "valence_spin_splitting_meV": 0, "valence_spin_splitting_coefficient_α_eV_Å": 0, "conduction_spin_splitting_meV": 0, "conduction_spin_splitting_coefficient_α_eV_Å": 0}, "ground_state": {"method": "r²SCAN+rVV10", "program": "dft", "energy_above_hull_meV_per_atom": 86, "magnetic_order": "none"}, "notes_on_the_results": {"notes": ["Without the coupling, neither edge is a threefold level that lies clear of the other bands, so no split-off energy is given."]}, "run_times": {"this_property": ["r²SCAN single point (20 atoms, 24 k-points): 12 s on 4 vCPUs (AMD EPYC).", "r²SCAN single point (20 atoms, 90 k-points): 14 s on 16 vCPUs (AMD EPYC).", "r²SCAN single point with band energies, 2 runs (20 atoms, 24 k-points): 7 s (bands at 16 k-points) and 17 s (bands at 67 k-points) on 16 vCPUs (AMD EPYC).", "r²SCAN+SOC single point with band energies (20 atoms, 24 k-points, with a search for the band edges over many further k-points): 22 s on 16 vCPUs (AMD EPYC).", "Together these used 17 vCPU-minutes."]}}